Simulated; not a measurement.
{"formula": "LuMo6Se8", "space_group": "R-3", "property": "relaxed structure and formation energy", "method": {"name": "r²SCAN", "program": "dft", "known_error": "On compounds other than oxides and halides in our tests, it missed measured formation enthalpies by 0.06 eV per atom and volumes by 1.6% on average. Its competing phases and elements may have used any of our builds. Put on one zero, their energies agreed within 0.13 meV per atom in nine of ten, but about one magnetic run in fifty ended in another state."}, "notes": ["A learned potential took the relaxation's first steps, and DFT finished it. No distortion of lower symmetry was looked for, except any that an order of spins or orbitals brings, so the crystal may be unstable against one.", "The hull is built from a list of measured and predicted phases of these elements, in the same method. Most of those were relaxed by a learned potential and then loosely by DFT, which in a few left the potential's cell as it was.", "In our tests the cohesive energies of 22 transition metals missed by 0.4 eV per atom on average, and a compound carries its elements' errors in proportion.", "The states at the Fermi level are averaged over about 0.1 eV.", "A label such as Se1 counts that element's sites, in the structure's order.", "Our list of phases has no other structure of this formula, so none was compared."], "values": {"formation_energy_eV_per_atom": -0.803, "energy_above_hull_meV_per_atom": 33, "cohesive_energy_eV_per_atom": 4.69, "band_gap_eV": 0.0, "states_at_fermi_level_per_eV_per_atom": 0.49, "unenhanced_sommerfeld_coefficient_mJ_per_K2_per_mol_of_atoms": 1.15, "density_g_per_cm3": 7.52, "volume_Å3_per_atom": 20.36, "magnetic_order": "none", "dimensions_of_bonding": 3, "is_polar": false, "nearest_neighbours_Å": {"Mo–Se": 2.52, "Lu–Se": 2.75}, "neighbours": {"Lu": "8 Se (2 at 2.75 and 6 at 3.08 Å, the nearest two 180° apart) [LuSe₈ cube]", "Mo": "5 Se at 2.52 to 2.74 Å and 4 Mo (2 at 2.66 and 2 at 2.70 Å)", "Se1": "3 Mo at 2.52 Å and 1 Lu at 2.75 Å", "Se2": "4 Mo (2 at 2.58, 1 at 2.68 and 1 at 2.74 Å) and 1 Lu at 3.08 Å"}, "lowest_mixture_of_other_formulas": [{"formula": "MoSe2", "space_group": "R3m", "share_of_atoms": 0.65, "formation_energy_eV_per_atom": -0.749, "structure_is_from": "the Materials Project"}, {"formula": "Mo", "share_of_atoms": 0.183}, {"formula": "Lu2Se3", "space_group": "Fddd", "share_of_atoms": 0.167, "formation_energy_eV_per_atom": -2.096, "structure_is_from": "the Materials Project"}], "energy_above_that_mixture_meV_per_atom": 33}, "measured": ["Measured: band gap 0 eV (PbMo6S8 type, a metal, no gap)."], "structure": {"cell": {"a": 9.5, "c": 11.722}, "sites": [["Lu", "3a", 0, 0, 0], ["Mo", "18f", 0.0182, 0.1699, 0.4055], ["Se", "6c", 0, 0, 0.2345], ["Se", "18f", 0.0066, 0.6256, 0.7481]], "relaxed_in": "r²SCAN", "before_relaxation": {"source": "a calculated one from the Materials Project", "space_group": "R-3", "cell": {"a": 9.527, "c": 11.784}, "sites": [["Lu", "3a", 0, 0, 0], ["Mo", "18f", 0.018, 0.1715, 0.4044], ["Se", "6c", 0, 0, 0.234], ["Se", "18f", 0.0075, 0.6269, 0.7492]]}}, "notes_on_the_results": {"notes": ["Through its 8 Se, Lu shares edges with 6 Mo, and corners with 18 Mo. Through its 5 Se, Mo shares edges with 1 Lu and 5 Mo, and corners with 3 Lu and 4 Mo (Mo–Se–Mo 122 to 130°).", "The formation energy is relative to hcp Lu (ferromagnetic in r²SCAN, unlike the real metal; the moments lower that metal by about 25 meV per Lu atom), bcc Mo and trigonal Se.", "The relaxed crystal is itself among the listed phases, one from the Materials Project, and the Materials Project or the COD lists a sample in its space group.", "No lower state came from starting with parallel spins.", "Its Fermi level lies about 0.2 eV below a gap of about 1.0 eV, with 1 hole between them for every 15 atoms."]}, "run_times": {"relaxation_and_ground_state": ["r²SCAN single point, 2 runs (15 atoms): 14 s (108 k-points, light settings) and 16 s (32 k-points, spin-polarised) on 4 vCPUs (AMD EPYC).", "r²SCAN single point, 3 runs (15 atoms): from 10 s (108 k-points, spin-polarised, light settings) to 16 s (320 k-points) on 16 vCPUs (AMD EPYC), summing to 36 s.", "r²SCAN relaxation (15 atoms, 128 k-points, 5 steps): 13 s on 16 vCPUs (AMD EPYC).", "r²SCAN single point with band energies (15 atoms, 128 k-points, bands at 136 k-points): 18 s on 16 vCPUs (AMD EPYC).", "Together these used 20 vCPU-minutes."]}}